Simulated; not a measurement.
{"formula": "AgCdInS3", "space_group": "Cm", "property": "point defect", "of": {"defect": "interstitial H"}, "method": {"name": "HSE06 supercell at one k-point, with the atoms held where r²SCAN+rVV10 left them after a search in PBEsol, and corrected for its size", "program": "VASP 6.6.1, with our DFT code for the band gap and the permittivities, and pydefect 0.10.1 for the correction", "known_error": "Hydrogen's levels were 0.09 eV from measured ones on average in eight semiconductors."}, "notes": ["Charges from +1 to −1 were calculated, in a supercell of 48 atoms whose images lie 10.0 Å apart. There, at one mean-value k-point, away from Γ, VASP relaxed twelve defect structures with PBEsol, and then, with r²SCAN+rVV10, the best at each charge that the defect held. A relaxation stops, often at its first step in the second functional, once it is predicted to gain under 4 meV more in the first or 8 meV in the second, and that gain is counted. One that runs out of steps may have up to 50 meV left. The size correction (after Kumagai and Oba) uses a static permittivity of 9.2 to 10.3 by axis.", "Only its likeliest places were calculated, so a lower one may have been missed. Only the nearest neighbours are listed, so longer bonds may be left out.", "A shallow level's depth isn't the hybrid's own, since the model takes its mass and permittivity from the study in r²SCAN.", "The remaining notes are on the crystal's structure and ground state.", "r²SCAN+rVV10 puts Cu's and Ag's filled d levels too high, so such a compound's gap is typically 0.6 to 1.1 eV too narrow, and can close."], "caution": "Some of these results are doubtful; see the notes after them.", "structure": {"cell": {"a": 13.647, "b": 4.076, "c": 5.87, "beta": 115.59}, "sites": [["Ag", "2a", 0, 0, 0], ["Cd", "2a", 0.3358, 0, 0.3373], ["In", "2a", 0.6627, 0, 0.6511], ["S", "2a", 0.167, 0, 0.9073], ["S", "2a", 0.5004, 0, 0.2547], ["S", "2a", 0.829, 0, 0.5848]], "relaxed_in": "r²SCAN+rVV10", "starting_structure": "a calculated one, made by putting other elements into a structure from the Materials Project or the Crystallography Open Database and relaxing it with the learned potential PET-OMat"}, "values": {"host_band_gap_eV": 1.25, "stable_charges": [1, 0], "transition_levels": [{"charges": "+1/0", "above_valence_band_eV": 1.23, "below_conduction_band_eV": 0.02, "kind": "shallow donor"}]}, "ground_state": {"method": "r²SCAN+rVV10", "program": "our DFT code", "energy_above_hull_meV_per_atom": 20, "magnetic_order": "none"}, "notes_on_the_results": {"notes": ["VASP then ran HSE06 on three of the defect's structures and on the perfect cell, with the atoms held. Those are the states that were stable in r²SCAN or might become so, and the hybrid hasn't tested any other charge. The valence-band top is the perfect cell's highest level, moved by r²SCAN's step from its k-point to the true top, and the gap of 1.3 eV is HSE06's by our DFT code.", "As the Fermi level rises through the gap, the defect's charge goes from +1 to 0. (+1/0) is shallow: no deeper state of its electron was found, and a hydrogen-like model with a calculated band mass of 0.15 free-electron masses binds it by roughly 0.022 eV. No negative state was found to be stable in the gap (though the crossing (+1/−1) lies only 0.29 eV inside the conduction band).", "Counting from the valence-band top, the study from r²SCAN+rVV10's energies, in the same gap, has (+1/0) shallow, about 0.022 eV from the conduction-band bottom by a hydrogen-like model.", "At a charge of +1, it has 1 S at 1.38 Å, and one Ag atom has moved 0.7 Å away from it.", "In HSE06 some of the charge is in a band at a charge of 0, so that state is left out.", "These further numbers aren't settled. A state at a charge of 0 isn't counted, since some of the charge is in a band. If it is counted, then by HSE06's own states, at +1, 0 and −1, (+1/0) lies 0.84 eV inside the conduction band. The energy of so spread an electron depends on the cell. At its one k-point, the perfect crystal's lowest empty level lies 1.13 eV above the conduction-band bottom, and the electron gains up to 0.11 eV by exchange with itself."]}, "run_times": {"this_property": ["Our DFT code, r²SCAN single point, 2 runs (6 atoms): 6 s (64 k-points) and 18 s (243 k-points) on 4 vCPUs (Intel Xeon).", "Our DFT code, r²SCAN single point with band energies, 2 runs (6 atoms, 144 k-points): 10 s (bands at 10 k-points) and 29 s (bands at 283 k-points) on 4 vCPUs (Intel Xeon).", "Our DFT code, HSE06 single point with band energies (6 atoms, 135 k-points, bands at 1 k-point): 2.4 min on 16 vCPUs (Intel Xeon).", "Our DFT code, r²SCAN single point with band energies (6 atoms, 135 k-points, bands at 4 k-points): 5 s on 4 vCPUs (Intel Xeon 6975P-C).", "Our DFT code, r²SCAN DFPT Γ-point phonons, permittivity and Born charges with their ground state (6 atoms, 243 k-points, further k-points of its own for the field's response): 7 s on one H100 GPU.", "pydefect, finite-size charge corrections, 15 runs: 2 to 3 s each on 4 vCPUs, summing to 37 s.", "Its runs, timed or not, include those on the perfect crystal, and the semilocal search for the defect's structures."]}}